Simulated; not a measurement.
{"formula": "Ga3I2Br", "space_group": "Cmcm", "property": "orbital make-up of the electronic states", "method": {"name": "r²SCAN+rVV10, with Löwdin's projections of the states", "program": "our DFT code", "known_error": "In our tests on 61 crystals, our DFT code and VASP agreed within 0.05 eV on a centre and 1 point on a share nine times in ten, but another choice of orbitals often changes a share by 10 to 60% of itself, and typically moves a centre by 0.1 eV, or by 0.3 for an early metal's d and 0.7 for a metal's p."}, "notes": ["Our DFT code projects the states on free atoms' orbitals, made orthogonal by Löwdin's method, and our own script averages over energy, so counts and shares are approximate.", "A shell's centre is the mean energy of the middle 80% of its filled states, over all its element's atoms, and its marks are the means around their 10% and 90% points. Its count includes its share of the bonds, so a formally empty shell has one too.", "Energies are from the valence-band top, and states are counted down to −17 eV. A shell may have gaps between its marks, so its centre is a mean and needn't be a level. Weight in a distant band can pull a mark far out, and the centre too.", "The shares of the highest filled and the lowest empty state are means over any states that are degenerate with them. Those within 0.3 eV can differ, since a flatter band nearby can outweigh that state.", "The rest of the states lies in shells that aren't named, such as most elements' outer s, or in no orbital, as between the atoms.", "These states are calculated without spin–orbit coupling, which would split Br 4p and I 5p."], "caution": "The crystal's structure or ground state is in some doubt; see the notes after the results.", "values": {"filled_shells": {"Ga 4s": {"electrons_per_atom": 1.4, "centre_eV": -5.58, "lower_mark_eV": -8.6, "upper_mark_eV": -1.6}, "Ga 4p": {"electrons_per_atom": 1.6, "centre_eV": null, "lower_mark_eV": null, "upper_mark_eV": -1.0}, "I 5p": {"electrons_per_atom": 5.1, "centre_eV": -2.82, "lower_mark_eV": -5.1, "upper_mark_eV": -1.5}, "Br 4p": {"electrons_per_atom": 5.2, "centre_eV": -3.69, "lower_mark_eV": -5.9, "upper_mark_eV": -2.0}}, "shares_within_0.3_eV_of_the_valence_band_top_percent": {"Ga 4p": 73, "I 5p": 12, "Br 4p": 10, "Ga 4s": 3, "the rest": 1}, "shares_within_0.3_eV_of_the_conduction_band_bottom_percent": {"Ga 4p": 71, "Ga 4s": 10, "I 5p": 6, "Br 4p": 2, "the rest": 11}, "shares_of_the_highest_filled_state_percent": {"Ga 4p": 74, "Br 4p": 14, "I 5p": 11, "the rest": 2}, "shares_of_the_lowest_empty_state_percent": {"Ga 4p": 79, "Ga 4s": 4, "I 5p": 3, "Br 4p": 1, "the rest": 12}}, "structure": {"cell": {"a": 12.241, "b": 13.423, "c": 4.575}, "sites": [["Ga", "4c", 0, 0.0722, 0.25], ["Ga", "8g", 0.1481, 0.4681, 0.25], ["I", "8g", 0.1697, 0.8538, 0.25], ["Br", "4c", 0, 0.3314, 0.25]], "relaxed_in": "r²SCAN+rVV10", "starting_structure": "a calculated one from the Alexandria database"}, "ground_state": {"method": "r²SCAN+rVV10", "program": "our DFT code", "energy_above_hull_meV_per_atom": 40, "magnetic_order": "none"}, "notes_on_the_results": {"notes": ["Part of Ga 4p lies far down, among the s bands, which pull its lower mark down to −12.0 eV, and can pull its centre too, which comes out at −4.26 eV, so neither is given as a value.", "The remaining notes are on the crystal's structure and ground state.", "At its size, the gap in r²SCAN+rVV10 is typically 20 to 40% too narrow, by our tests, and can be under half the real one."]}, "run_times": {"this_property": ["Our DFT code, r²SCAN+rVV10 single point with density of states (12 atoms, 112 k-points, 432-point k-mesh for the density of states): 73 s on 16 vCPUs (Intel Xeon)."]}}